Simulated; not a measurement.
{"formula": "TlV(SO4)2", "space_group": "P-3", "property": "effective masses", "method": {"name": "r²SCAN+U without spin–orbit coupling or phonons, as the bare bands' conductivity masses, averaged over each edge's carriers at 300 K", "program": "The DFT code and BoltzTraP2 26.3.1"}, "notes": ["A carrier's mass is the harmonic mean over directions.", "The distance to the next band is the least at one k-point, among the states within 0.1 eV of the edge.", "A density-of-states mass is that of one band with both spins which would hold as many carriers.", "The moments are held in their order, which a real crystal may have lost at 300 K. Another order, even of nearly the same energy, can halve or double a heavy mass.", "Values are capped at 50 mₑ. A heavier mass is only rough, and the interpolation's noise can make it far too light.", "These masses can depend strongly on the U, and with the same U two codes differed by a quarter in one of our tests. Real carriers in such a crystal may hop as small polarons, which are left out.", "The remaining notes are on the crystal's structure and ground state.", "In our tests on oxides, the gap in r²SCAN with a U missed measured ones by 0.5 eV on average, and was about as often too wide as too narrow.", "r²SCAN+U can choose the wrong magnetic order, or give one to a crystal that really has none."], "caution": "Some of these results are doubtful; see the notes after them.", "values": {"electron_mass_mₑ": 9.6, "electron_masses_by_direction_mₑ": {"in the ab plane": 6.5, "along c": "over 50"}, "electron_density_of_states_mass_mₑ": 5.2, "effective_density_of_conduction_states_at_300_K_per_cm3": 3e+20, "conduction_bottom_at": "A", "distance_to_the_next_conduction_band_of_its_spin_eV": 2.0, "distance_to_the_conduction_bottom_of_the_other_spin_eV": 1.3, "hole_mass_mₑ": 5.8, "hole_masses_by_direction_mₑ": {"in the ab plane": 3.9, "along c": "over 50"}, "hole_density_of_states_mass_mₑ": 8.0, "effective_density_of_valence_states_at_300_K_per_cm3": 5.7e+20, "valence_top_at": "M", "distance_to_the_next_valence_band_of_its_spin_eV": 0.11, "distance_to_the_valence_top_of_the_other_spin_eV": 1.25}, "structure": {"cell": {"a": 4.844, "c": 8.366}, "sites": [["Tl", "1a", 0, 0, 0], ["V", "1b", 0, 0, 0.5], ["S", "2d", "1/3", "2/3", 0.2975], ["O", "2d", "1/3", "2/3", 0.1236], ["O", "6g", 0.065, 0.3607, 0.3576]], "relaxed_in": "r²SCAN+U (U = 1 eV on V)", "starting_structure": "a calculated one from the Alexandria database"}, "ground_state": {"method": "r²SCAN+U", "program": "dft", "energy_above_hull_meV_per_atom": 0, "magnetic_order": "ferromagnetic", "kind_of_order_is_decided_in_this_method": false}, "notes_on_the_results": {"notes": ["Electrons, whose edge lies at A: 6.47 mₑ in the ab plane and 390 along c, with a harmonic mean of 9.63. Their density-of-states mass, that of one band with both spins which would hold as many carriers as all their valleys do, is 5.19 mₑ. At the edge's own wavevector, the next band of its spin lies 2.20 eV higher. Among the states within 0.1 eV of the edge, that vertical distance falls to about 2.00 eV. The other spin's edge lies about 1.30 eV higher.", "Holes, whose edge lies at M: 3.92 mₑ in the ab plane and 260 along c, with a harmonic mean of 5.83. Their density-of-states mass, that of one band with both spins which would hold as many carriers as all their valleys do, is 8.03 mₑ. At the edge's own wavevector, the next band of its spin lies 0.41 eV lower. Among the states within 0.1 eV of the edge, that vertical distance falls to about 0.11 eV. The other spin's edge lies about 1.25 eV lower.", "The gap of these bands, 1.61 eV, is well under HSE06's, 3.28, but HSE06 can overstate the gaps of such compounds, so either may be the nearer.", "The remaining notes are on the crystal's structure and ground state.", "The magnetic order is undecided, since the lowest states are too close to rank with confidence."], "on_the_method": {"known_error": "We have no test on magnets or on bands as narrow as its electrons' and holes', whose masses depend strongly on the functional and the U, and whose real carriers often hop as small polarons."}}, "run_times": {"this_property": ["r²SCAN+U single point with band energies, 5 runs (12 atoms, 288 k-points, spin-polarised): from 12 s (bands at 284 k-points) to 50 s (bands at 320 k-points) on 16 vCPUs, summing to 2.0 min.", "BoltzTraP2, band interpolation and Boltzmann transport (12 atoms, 3 bands, 362 irreducible k-points): 6 s on 4 vCPUs (Intel Xeon).", "Together these used 33 vCPU-minutes."]}}